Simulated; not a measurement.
{"formula": "NH4FeBr3", "space_group": "P1", "property": "phonon spectrum", "method": {"name": "harmonic phonons by finite displacements in r²SCAN+U+rVV10", "program": "The DFT code for the forces and phonopy 4.13 for the interpolation, with our own scripts for the force constants and sums", "known_error": "In our tests of r²SCAN on magnetic insulators, mostly with a U, the highest optical frequency at Γ, without any longitudinal shift, was typically 1% from the measured one and at worst 35% (17 crystals), and the entropy, which lacks the spins' part, up to 22% too low (4)."}, "notes": ["The force constants are from frozen waves at 8 distinct wavevectors, on a superlattice that is at least 12 Å across.", "The LO–TO splitting is from Born charges and ε∞ found by perturbation theory with PBEsol+U, on the crystal as relaxed in PBEsol+U, with a U of 3.5 eV on Fe, so the longitudinal modes and the highest frequency are less sure than the rest.", "The optical frequencies at Γ are without the shift of the longitudinal modes.", "The sums over the modes are given whether or not the crystal survives to each temperature, and leave out anharmonicity, thermal expansion and the spins' part.", "An instability between the calculated wavevectors could be missed, as could a weak one to a uniform strain.", "The Debye temperature is that of a Debye spectrum with the same mean frequency, and can lie far from the usual one, which rests on the sound waves.", "The dispersion's lines are in the reciprocal axes of the conventional cell, and run from Γ up to the wave that doubles the primitive cell. A point with * is interpolated, which is least sure for the lowest branches, and can make a real mode imaginary. At ζ = 0 the longitudinal modes have their shift for that direction.", "Wavevectors q are in the reciprocal axes of the conventional cell.", "The remaining notes are on the crystal's structure and ground state.", "In our tests on five chlorides and bromides, the gap in r²SCAN with a U was up to 1.5 eV too narrow.", "r²SCAN+U+rVV10 can choose the wrong magnetic order, or give one to a crystal that really has none.", "With a U, an order of the d orbitals can distort a crystal far more than it really does."], "caution": "Some of these results are doubtful; see the notes after them.", "values": {"has_imaginary_modes": null, "highest_frequency_cm-1": 3452, "optical_frequencies_at_gamma_cm-1": [40, 55, 67, 69, 71, 78, 82, 85, 89, 94, 102, 109, 116, 117, 121, 123, 130, 133, 140, 141, 147, 148, 153, 164, 169, 174, 189, 207, 219, 230, 251, 252, 271, 1418, 1424, 1440, 1447, 1448, 1451, 1684, 1686, 1694, 1698, 3202, 3210, 3258, 3269, 3318, 3332, 3412, 3444], "highest_longitudinal_frequency_at_gamma_cm-1": 3452, "frequencies_at_zone_boundary_cm-1": {"q = (0, 0, 1/2)": [15, 30, 34, 51, 60, 66, 71, 73, 81, 84, 88, 89, 98, 102, 107, 112, 118, 121, 124, 131, 137, 138, 146, 151, 152, 161, 164, 172, 183, 201, 214, 221, 231, 249, 253, 272, 1423, 1424, 1439, 1448, 1449, 1456, 1677, 1683, 1693, 1698, 3202, 3211, 3264, 3272, 3319, 3337, 3414, 3444], "q = (0, 1/2, 0)": [19, 24, 30, 52, 60, 66, 70, 74, 80, 85, 88, 88, 95, 97, 104, 113, 120, 123, 126, 131, 135, 143, 146, 148, 151, 156, 160, 168, 196, 202, 214, 226, 230, 251, 256, 272, 1418, 1423, 1440, 1449, 1450, 1454, 1681, 1684, 1695, 1695, 3208, 3218, 3262, 3275, 3318, 3334, 3414, 3444], "q = (0, 1/2, 1/2)": [21, 26, 29, 54, 61, 66, 70, 75, 76, 84, 85, 92, 94, 99, 104, 114, 120, 123, 129, 134, 140, 142, 143, 145, 150, 156, 162, 166, 192, 198, 217, 223, 234, 249, 255, 274, 1419, 1424, 1442, 1447, 1450, 1453, 1678, 1686, 1694, 1696, 3207, 3217, 3258, 3274, 3321, 3336, 3412, 3444], "q = (1/2, 0, 0)": [29, 30, 32, 43, 59, 59, 68, 75, 80, 86, 89, 91, 92, 99, 100, 103, 107, 111, 122, 134, 145, 148, 154, 155, 161, 165, 170, 175, 178, 185, 216, 220, 225, 251, 255, 269, 1421, 1424, 1438, 1448, 1448, 1454, 1684, 1686, 1698, 1698, 3203, 3210, 3258, 3268, 3321, 3335, 3414, 3446], "q = (1/2, 1/2, 1/2)": [33, 37, 50, 52, 55, 60, 68, 73, 83, 86, 88, 90, 93, 102, 106, 110, 110, 112, 122, 134, 144, 149, 153, 154, 160, 162, 166, 173, 179, 196, 206, 214, 226, 250, 257, 272, 1419, 1424, 1438, 1445, 1449, 1454, 1677, 1686, 1696, 1698, 3207, 3215, 3258, 3272, 3318, 3332, 3413, 3445], "q = (1/2, 0, 1/2)": [34, 35, 47, 52, 54, 58, 70, 75, 80, 84, 89, 91, 94, 101, 105, 110, 112, 117, 125, 136, 143, 147, 152, 156, 164, 165, 168, 171, 176, 183, 213, 215, 223, 251, 255, 270, 1422, 1424, 1438, 1448, 1448, 1454, 1677, 1681, 1698, 1698, 3202, 3211, 3262, 3271, 3318, 3333, 3414, 3446], "q = (1/2, 1/2, 0)": [34, 38, 40, 47, 56, 59, 72, 76, 82, 83, 87, 89, 94, 100, 105, 109, 112, 118, 127, 135, 144, 146, 154, 156, 158, 161, 169, 173, 177, 195, 211, 212, 226, 251, 257, 271, 1417, 1424, 1438, 1446, 1448, 1454, 1681, 1684, 1696, 1698, 3208, 3215, 3262, 3269, 3318, 3333, 3414, 3444]}, "dispersion_cm-1": {"(ζ, 0, 0)": {"ζ = 0": [0, 0, 0, 40, 57, 68, 70, 71, 80, 83, 85, 89, 94, 102, 110, 116, 117, 121, 123, 131, 135, 141, 145, 147, 150, 164, 169, 173, 189, 197, 215, 219, 230, 251, 252, 271, 1418, 1425, 1440, 1447, 1449, 1455, 1684, 1687, 1694, 1698, 3203, 3210, 3258, 3269, 3320, 3334, 3413, 3445], "ζ = 1/4*": [14, 16, 40, 45, 49, 58, 68, 69, 78, 83, 91, 93, 96, 101, 104, 108, 111, 117, 122, 133, 141, 145, 149, 150, 156, 164, 169, 174, 184, 193, 215, 219, 228, 251, 254, 270, 1419, 1424, 1439, 1448, 1449, 1454, 1684, 1687, 1696, 1698, 3203, 3210, 3258, 3269, 3320, 3335, 3414, 3445], "ζ = 1/2": [29, 30, 32, 43, 59, 59, 68, 75, 80, 86, 89, 91, 92, 99, 100, 103, 107, 111, 122, 134, 145, 148, 154, 155, 161, 165, 170, 175, 178, 185, 216, 220, 225, 251, 255, 269, 1421, 1424, 1438, 1448, 1448, 1454, 1684, 1686, 1698, 1698, 3203, 3210, 3258, 3268, 3321, 3335, 3414, 3446]}, "(0, ζ, 0)": {"ζ = 0": [0, 0, 0, 40, 56, 67, 69, 71, 78, 83, 87, 89, 95, 102, 109, 116, 117, 121, 125, 130, 133, 140, 142, 148, 152, 161, 168, 174, 182, 191, 209, 227, 240, 252, 268, 271, 1418, 1426, 1442, 1448, 1450, 1456, 1684, 1688, 1694, 1698, 3203, 3216, 3264, 3283, 3318, 3334, 3418, 3444], "ζ = 1/4*": [13, 18, 29, 42, 56, 67, 71, 73, 77, 82, 87, 91, 94, 100, 105, 114, 118, 122, 125, 130, 135, 142, 143, 148, 151, 158, 164, 171, 190, 196, 214, 224, 239, 252, 258, 271, 1418, 1425, 1441, 1449, 1450, 1455, 1683, 1686, 1694, 1697, 3206, 3217, 3263, 3279, 3318, 3334, 3416, 3444], "ζ = 1/2": [19, 24, 30, 52, 60, 66, 70, 74, 80, 85, 88, 88, 95, 97, 104, 113, 120, 123, 126, 131, 135, 143, 146, 148, 151, 156, 160, 168, 196, 202, 214, 226, 230, 251, 256, 272, 1418, 1423, 1440, 1449, 1450, 1454, 1681, 1684, 1695, 1695, 3208, 3218, 3262, 3275, 3318, 3334, 3414, 3444]}, "(0, 0, ζ)": {"ζ = 0": [0, 0, 0, 40, 57, 67, 70, 71, 79, 82, 85, 89, 94, 102, 112, 116, 118, 123, 124, 131, 138, 141, 143, 148, 153, 160, 169, 173, 176, 206, 208, 224, 233, 251, 262, 272, 1424, 1428, 1440, 1447, 1449, 1456, 1685, 1690, 1694, 1698, 3202, 3211, 3264, 3272, 3321, 3336, 3421, 3449], "ζ = 1/4*": [10, 19, 32, 43, 56, 65, 69, 76, 80, 82, 84, 90, 96, 102, 109, 114, 118, 122, 124, 131, 138, 139, 144, 150, 152, 162, 165, 173, 180, 206, 211, 220, 232, 250, 257, 272, 1423, 1427, 1440, 1448, 1449, 1456, 1682, 1686, 1694, 1698, 3202, 3211, 3264, 3272, 3320, 3337, 3417, 3446], "ζ = 1/2": [15, 30, 34, 51, 60, 66, 71, 73, 81, 84, 88, 89, 98, 102, 107, 112, 118, 121, 124, 131, 137, 138, 146, 151, 152, 161, 164, 172, 183, 201, 214, 221, 231, 249, 253, 272, 1423, 1424, 1439, 1448, 1449, 1456, 1677, 1683, 1693, 1698, 3202, 3211, 3264, 3272, 3319, 3337, 3414, 3444]}}, "density_of_states": {"bin_width_cm-1": 200, "percent_of_modes": [55, 12, 0, 0, 0, 0, 0, 11, 7, 0, 0, 0, 0, 0, 0, 0, 11, 4]}, "mean_frequency_cm-1": 862, "mean_frequency_by_element_cm-1": {"N": 586, "H": 1682, "Fe": 147, "Br": 99}, "debye_temperature_of_the_mean_frequency_K": 1654, "widest_gap_cm-1": 1503, "branch_groups": [{"branches": 33, "range_cm-1": [0, 240], "kinetic_energy_percent": {"Br": 54, "Fe": 18, "N": 14, "H": 13}}, {"branches": 3, "range_cm-1": [249, 274], "kinetic_energy_percent": {"H": 97}}, {"branches": 2, "range_cm-1": [1417, 1430], "kinetic_energy_percent": {"H": 86, "N": 14}}, {"branches": 4, "range_cm-1": [1438, 1459], "kinetic_energy_percent": {"H": 86, "N": 14}}, {"branches": 4, "range_cm-1": [1677, 1699], "kinetic_energy_percent": {"H": 100}}, {"branches": 2, "range_cm-1": [3202, 3218], "kinetic_energy_percent": {"H": 97}}, {"branches": 2, "range_cm-1": [3258, 3287], "kinetic_energy_percent": {"H": 93}}, {"branches": 1, "range_cm-1": [3317, 3323], "kinetic_energy_percent": {"H": 93}}, {"branches": 1, "range_cm-1": [3332, 3339], "kinetic_energy_percent": {"H": 92}}, {"branches": 1, "range_cm-1": [3412, 3422], "kinetic_energy_percent": {"H": 92}}, {"branches": 1, "range_cm-1": [3444, 3452], "kinetic_energy_percent": {"H": 93}}], "zero_point_energy_meV_per_atom": 160.3, "vibrational_free_energy_meV_per_atom": {"50 K": 159, "100 K": 155, "200 K": 138, "298 K": 114, "600 K": 8, "1000 K": -176}, "vibrational_entropy_J_per_K_mol_atoms": {"50 K": 4.5, "100 K": 11.3, "200 K": 20.9, "298 K": 27.2, "600 K": 39.1, "1000 K": 49.0}, "isochoric_heat_capacity_J_per_K_mol_atoms": {"50 K": 7.0, "100 K": 12.3, "200 K": 15.3, "298 K": 16.1, "600 K": 18.2, "1000 K": 20.4}, "isochoric_specific_heat_at_298_K_J_per_g_K": 0.463, "mean_on_site_force_constant_N_per_m": {"N": 1028, "H": 258, "Fe": 83, "Br": 57}, "rms_displacement_along_one_axis_at_298_K_Å": null, "rms_displacement_along_one_axis_at_0_K_Å": null, "rms_displacement_by_axis_at_298_K_Å": null}, "structure": {"cell": {"a": 6.373, "b": 7.269, "c": 7.359, "alpha": 60.9, "beta": 85.46, "gamma": 83.7}, "sites": [["N", "1a", 0, 0, 0], ["N", "1a", 0.4675, 0.6527, 0.7014], ["H", "1a", 0.0056, 0.1304, 0.8542], ["H", "1a", 0.1313, 0.9839, 0.0795], ["H", "1a", 0.3206, 0.6157, 0.7711], ["H", "1a", 0.4704, 0.6623, 0.5568], ["H", "1a", 0.4975, 0.796, 0.6871], ["H", "1a", 0.5767, 0.5361, 0.7935], ["H", "1a", 0.868, 0.0213, 0.0796], ["H", "1a", 0.9936, 0.8648, 0.9881], ["Fe", "1a", 0.2465, 0.326, 0.3556], ["Fe", "1a", 0.7477, 0.3227, 0.3572], ["Br", "1a", 0.0045, 0.5195, 0.0212], ["Br", "1a", 0.0393, 0.0006, 0.4798], ["Br", "1a", 0.4572, 0.6535, 0.226], ["Br", "1a", 0.4917, 0.1315, 0.684], ["Br", "1a", 0.5459, 0.185, 0.1629], ["Br", "1a", 0.9493, 0.4705, 0.5417]], "relaxed_in": "r²SCAN+U+rVV10 (U = 2.5 eV on Fe)", "starting_structure": "a calculated one from the Materials Project"}, "ground_state": {"method": "r²SCAN+U+rVV10", "program": "dft", "energy_above_hull_meV_per_atom": 5, "magnetic_order": "antiferromagnetic"}, "notes_on_the_results": {"notes": ["The zone's boundary is listed only where a wave doubles the cell. The softest mode there has 80% of its kinetic energy on Br and 18% on Fe, and moves the atoms mostly along a. H moves furthest.", "A mode at Γ or on the zone's boundary is too soft, beside the calculation's noise, to be sure of its frequency or that it's real, so the displacements are unsettled and may be far off, and the sums at 50 to 200 K are less sure than the rest.", "The forces are those of its calculated antiferromagnetic order at 0 K.", "Its d or f orbitals are ordered, and how its modes split depends on which of their states the search found.", "The remaining notes are on the crystal's structure and ground state.", "The crystal's relaxation began in space group P6_3 with 18 atoms in the primitive cell, and didn't keep that symmetry."]}, "run_times": {"this_property": ["r²SCAN+U+rVV10 single point, 487 runs (spin-polarised): from 36 s (36 atoms, 32 k-points) to 2.6 min (72 atoms, 16 k-points) on 16 vCPUs (AMD EPYC), summing to 11 h.", "PBEsol+U single point, 2 runs (36 atoms, 16 k-points, spin-polarised): 22 to 29 s each on 16 vCPUs (AMD EPYC).", "PBEsol+U search for the lowest filling of the orbitals (36 atoms, 6 k-points, spin-polarised, light settings): 5.2 min on 4 vCPUs (AMD EPYC).", "PBEsol+U relaxation, 3 runs (36 atoms, spin-polarised): from 70 s (18 k-points, 2 steps) to 3.4 min (64 k-points, 2 steps) on 16 vCPUs (AMD EPYC), summing to 7.2 min.", "PBEsol+U single point with band energies, 2 runs (36 atoms, 64 k-points, spin-polarised): 84 s (bands at 75 k-points) and 88 s (bands at 70 k-points) on 16 vCPUs (AMD EPYC).", "PBEsol+U DFPT permittivity and Born charges with their ground state (36 atoms, 30 k-points, 48-point k-mesh for the field's response in a reduced basis, spin-polarised): 8.0 min on 16 vCPUs (AMD EPYC).", "phonopy, phonon spectrum and thermal properties from given force constants (18 atoms): 9 s on 4 vCPUs (AMD EPYC).", "phonopy, phonon density of states from given force constants (18 atoms): 5 s on 4 vCPUs (AMD EPYC).", "phonopy, phonon dispersion from given force constants (18 atoms): 2 s on 4 vCPUs (AMD EPYC).", "Together these used 186 vCPU-hours."]}}